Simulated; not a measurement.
{"formula": "C8H10Br2N6O2Zn", "space_group": "P-1", "property": "spin–orbit splittings at the band edges", "method": {"name": "r²SCAN with spin–orbit coupling", "program": "dft", "known_error": "In our tests on 11 semiconductors with no atom heavier than tellurium, r²SCAN's split-off energies were typically 5% under the measured ones (in Carrier and Wei, arXiv:cond-mat/0403409), while its gaps are usually too narrow, and its spin splittings have had only one test against measurement (Sakano et al., arXiv:1205.3005)."}, "notes": ["The bands, and so the gap, were made self-consistent with spin–orbit coupling, with no atom moved.", "The crystal has an inversion, which with time reversal keeps every level twofold, so no band's spins are split.", "Coordinates of k are in the reciprocal axes of the conventional cell.", "The remaining notes are on the crystal's structure and ground state.", "In a crystal of molecules, the gap in r²SCAN+rVV10 was typically 35 to 45% narrower than by G₀W₀ in our tests."], "values": {"r²SCAN_gap_without_the_coupling_eV": 3.65, "r²SCAN_gap_with_the_coupling_eV": 3.65, "valence_top_at": "near k = (0.5, 0, 0.33)", "conduction_bottom_at": "zone-boundary point k = (0, 0, 0.5)", "valence_spin_splitting_meV": 0, "valence_spin_splitting_coefficient_α_eV_Å": 0, "conduction_spin_splitting_meV": 0, "conduction_spin_splitting_coefficient_α_eV_Å": 0}, "structure": {"cell": {"a": 7.087, "b": 7.805, "c": 11.916, "alpha": 86.42, "beta": 75.35, "gamma": 87.97}, "sites": [["Zn", "2i", 0.1362, 0.3581, 0.2463], ["C", "2i", 0.0023, 0.7896, 0.073], ["C", "2i", 0.0247, 0.718, 0.9636], ["C", "2i", 0.0631, 0.0299, 0.355], ["C", "2i", 0.1625, 0.1171, 0.8848], ["C", "2i", 0.2809, 0.1678, 0.0496], ["C", "2i", 0.285, 0.8173, 0.405], ["C", "2i", 0.3806, 0.1065, 0.358], ["C", "2i", 0.4264, 0.9347, 0.3899], ["O", "2i", 0.0984, 0.936, 0.6641], ["O", "2i", 0.4112, 0.1472, 0.1021], ["N", "2i", 0.1073, 0.8649, 0.3899], ["N", "2i", 0.1163, 0.262, 0.0944], ["N", "2i", 0.1856, 0.63, 0.916], ["N", "2i", 0.2024, 0.1509, 0.3419], ["N", "2i", 0.2994, 0.0952, 0.9454], ["N", "2i", 0.4868, 0.7734, 0.6553], ["H", "2i", 0.0065, 0.7732, 0.393], ["H", "2i", 0.1134, 0.7683, 0.1203], ["H", "2i", 0.1901, 0.0556, 0.803], ["H", "2i", 0.2016, 0.5753, 0.8391], ["H", "2i", 0.297, 0.6165, 0.9549], ["H", "2i", 0.3034, 0.6837, 0.4304], ["H", "2i", 0.3501, 0.8059, 0.6485], ["H", "2i", 0.4184, 0.0129, 0.9195], ["H", "2i", 0.4301, 0.0995, 0.5991], ["H", "2i", 0.4878, 0.3471, 0.3141], ["Br", "2i", 0.1456, 0.4828, 0.6468], ["Br", "2i", 0.3891, 0.5689, 0.1813]], "relaxed_in": "r²SCAN+rVV10", "starting_structure": "a measured one from the Crystallography Open Database"}, "ground_state": {"method": "r²SCAN+rVV10", "program": "dft", "energy_above_hull_meV_per_atom": 98, "magnetic_order": "none"}, "notes_on_the_results": {"notes": ["Without the coupling, neither edge is a threefold level that lies clear of the other bands, so no split-off energy is given.", "The remaining notes are on the crystal's structure and ground state.", "Its volume ends 5% smaller than in the measured structure from which it began. The calculation leaves out thermal and zero-point expansion."]}, "run_times": {"this_property": ["r²SCAN single point, 2 runs (58 atoms): 7 s (18 k-points) and 47 s (72 k-points) on 16 vCPUs.", "r²SCAN single point with band energies, 3 runs (58 atoms, 18 k-points): from 15 s (bands at 15 k-points) to 53 s (bands at 96 k-points) on 16 vCPUs (Intel Xeon), summing to 96 s.", "r²SCAN+SOC single point with band energies (58 atoms, 18 k-points, with a search for the band edges over many further k-points): 46 s on 16 vCPUs (Intel Xeon).", "Together these used 52 vCPU-minutes."]}}